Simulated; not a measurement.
{"formula": "La2ZrIr4Ga3", "space_group": "P-4m2", "property": "plasma frequency and Fermi velocity", "method": {"name": "r²SCAN", "program": "The DFT code and BoltzTraP2 26.3.1", "known_error": "In our tests on 28 metals, its plasma frequencies missed the measured ones by 13% in the median and were mostly too high, most of all in the magnets Fe and FeSn, at 1.7 and 2.6 times the measured."}, "notes": ["BoltzTraP2 interpolated the bands from 252 irreducible k-points. The sums over the Fermi surface are at 300 K, without spin–orbit coupling. The plasma frequency is Drude's, unscreened. All electrons are taken to have one mean free path λ, which isn't calculated. Correlations that make electrons heavier are left out."], "values": {"plasma_frequency_eV": 2.66, "rms_fermi_velocity_1e5_m_per_s": 3.23, "resistivity_times_mean_free_path_1e-16_ohm_m2": 23.1, "lowest_plasma_frequency_eV": 2.2, "highest_plasma_frequency_eV": 2.86, "resistivity_times_mean_free_path_along_best_axis_1e-16_ohm_m2": 19.6, "resistivity_times_mean_free_path_along_worst_axis_1e-16_ohm_m2": 36.6}, "structure": {"cell": {"a": 4.258, "c": 10.892}, "sites": [["La", "2g", 0, 0.5, 0.2727], ["Zr", "1a", 0, 0, 0], ["Ir", "1c", 0.5, 0.5, 0.5], ["Ir", "1d", 0, 0, 0.5], ["Ir", "2g", 0, 0.5, 0.8538], ["Ga", "1b", 0.5, 0.5, 0], ["Ga", "2g", 0, 0.5, 0.6186]], "relaxed_in": "r²SCAN", "starting_structure": "a calculated one from the Alexandria database"}, "ground_state": {"method": "r²SCAN", "program": "dft", "energy_above_hull_meV_per_atom": 9, "magnetic_order": "none"}, "notes_on_the_results": {"notes": ["The plasma frequency is 2.86 eV in the ab plane and 2.20 along c, with a root mean square of 2.66. On their own k-mesh, these sums have 0.51 states per eV and atom at the Fermi level.", "The resistivity times λ is 19.6 × 10⁻¹⁶ Ω m² in the ab plane and 36.6 along c, with a harmonic mean of 23.1."]}, "run_times": {"this_property": ["r²SCAN single point with band energies (10 atoms, 256 k-points, bands at 50 k-points): 51 s on 4 vCPUs (AMD EPYC).", "r²SCAN single point with band energies, 4 runs (10 atoms, 256 k-points): from 13 s (bands at 112 k-points) to 32 s (bands at 320 k-points) on 16 vCPUs (AMD EPYC), summing to 95 s.", "BoltzTraP2, band interpolation and Boltzmann transport, 3 runs (10 atoms): from 3 s (8 bands, 50 irreducible k-points) to 4 s (9 bands, 252 irreducible k-points) on 4 vCPUs (AMD EPYC), summing to 10 s.", "Together these used 29 vCPU-minutes."]}}